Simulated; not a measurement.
{"formula": "Eu5Sn2As6", "space_group": "Pbam", "property": "Bader charges", "method": {"name": "r²SCAN+rVV10, with Bader's analysis of the density", "program": "our DFT code", "known_error": "In our tests on over 100 crystals, our DFT code's and VASP's mean charges of an element differed by 0.01 e in the median, and by about 0.3 e at most, in perchlorates, where our DFT code's match a calculation with all the electrons."}, "notes": ["Sites are numbered by element in the order of the structure's list, and are given only where an element's atoms differ by 0.05 e or more.", "A Bader charge is not an oxidation state: in a salt it's usually smaller, and in an alloy it also counts how the atoms share the space.", "Our own script averages the atoms' charges, and gives any maximum of the density on a bond between two like atoms of a non-metal or metalloid to those atoms.", "Electrons between the atoms, as in an electride, count as an atom's unless the density has a maximum there.", "The values leave out spin–orbit coupling.", "The remaining notes are on the crystal's structure and ground state.", "r²SCAN can make the volume of a compound of divalent Eu 5% too small."], "caution": "The crystal's structure or ground state is in some doubt; see the notes after the results.", "structure": {"cell": {"a": 12.089, "b": 13.735, "c": 4.205}, "sites": [["Eu", "2a", 0, 0, 0], ["Eu", "4g", 0.1253, 0.2448, 0], ["Eu", "4g", 0.1305, 0.566, 0], ["Sn", "4h", 0.2094, 0.8927, 0.5], ["As", "4g", 0.125, 0.7982, 0], ["As", "4h", 0.0733, 0.3963, 0.5], ["As", "4h", 0.1689, 0.0824, 0.5]], "relaxed_in": "r²SCAN+rVV10", "starting_structure": "a measured one from the Crystallography Open Database"}, "values": {"mean_charges_e": {"Eu": 1.36, "Sn": 0.51, "As": -1.31}, "charges_of_unlike_sites_e": {"As1": -1.09, "As2": -1.37, "As3": -1.45}, "mean_basin_volumes_Å3": {"Eu": 20.9, "Sn": 23.8, "As": 32.9}}, "ground_state": {"method": "r²SCAN+rVV10", "program": "our DFT code", "energy_above_hull_meV_per_atom": 0, "magnetic_order": "ferromagnetic"}, "notes_on_the_results": {"notes": ["The remaining notes are on the crystal's structure and ground state.", "r²SCAN puts europium's filled 4f states too high, which often closes a gap, and then makes its magnetic order unreliable. In that functional the crystal's electrons nearly fill whole bands, so the real one may well be a semiconductor.", "Spin–orbit coupling takes the ground state's density of states at the Fermi level from 0.22 to 0.50 per eV per atom.", "r²SCAN+rVV10 can choose the wrong magnetic order in a metal."]}, "run_times": {"this_property": ["Our DFT code, r²SCAN+rVV10 single point with Bader charges (26 atoms, 144 k-points, spin-polarised): 15 min on 16 vCPUs (Intel Xeon)."]}}